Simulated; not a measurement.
{"formula": "Ca2RhO4", "space_group": "Cmmm", "property": "electric field gradients and quadrupole couplings", "method": {"name": "r²SCAN", "program": "dft", "known_error": "In our tests on 74 crystals, none a known magnet or with a U, 83 quadrupole couplings lay typically 10% from the measured ones, but small ones can be far off, and in four salts with nearly degenerate d orbitals Fe's Mössbauer splittings were mostly 1.6 to 3 times too large."}, "notes": ["The gradients are for atoms at rest. Vzz is the tensor's principal value of largest size. A coupling is the size of eQVzz/h, for the isotope's tabulated quadrupole moment Q (Stone, IAEA, INDC(NDS)-0833, 2021). A site's number counts its element's sites in the structure's order.", "The gradients are those of the magnetic state, whose order, uneven filling of the orbitals or slight distortion can give a site a gradient or an asymmetry that the structure's symmetry forbids. Where it makes a site's atoms differ, the largest is given. An NQR line leaves out the hyperfine field of that order, which would split it.", "The remaining notes are on the crystal's structure and ground state.", "Without a U, r²SCAN can turn an insulating oxide or halide with moments into a metal.", "r²SCAN can give a metal moments that are too large, or that the real one lacks, and can choose the wrong order."], "caution": "Some of these results are doubtful; see the notes after them.", "structure": {"cell": {"a": 6.779, "b": 9.112, "c": 3.199}, "sites": [["Ca", "4e", 0.25, 0.25, 0], ["Rh", "2c", 0.5, 0, 0.5], ["O", "4g", 0.3151, 0, 0], ["O", "4j", 0, 0.2772, 0.5]], "relaxed_in": "r²SCAN", "starting_structure": "a calculated one from the Open Quantum Materials Database"}, "values": {"sites": {"Ca": {"Vzz_1e21_V_per_m2": -3.39, "asymmetry": 0.53, "isotope": "43Ca", "quadrupole_coupling_size_MHz": 3.34, "highest_NQR_line_MHz": 0.695}, "Rh": {"Vzz_1e21_V_per_m2": 4.16, "asymmetry": 0.57}, "O1": {"Vzz_1e21_V_per_m2": 7.1, "asymmetry": 0.81, "Vzz_axis": "along c", "isotope": "17O", "quadrupole_coupling_size_MHz": 4.39, "highest_NQR_line_MHz": 1.2}, "O2": {"Vzz_1e21_V_per_m2": 9.17, "asymmetry": 0.23, "Vzz_axis": "along b (towards a neighbouring Rh)", "isotope": "17O", "quadrupole_coupling_size_MHz": 5.68, "highest_NQR_line_MHz": 1.69}}}, "ground_state": {"method": "r²SCAN", "program": "dft", "energy_above_hull_meV_per_atom": 25, "magnetic_order": "antiferromagnetic", "kind_of_order_is_decided_in_this_method": false}, "notes_on_the_results": {"notes": ["By Löwdin's projections, O1's p orbital along the axis of Vzz holds 1.53 electrons, and the two across it 1.68 each on average; O2's p orbital along the axis of Vzz holds 1.53 electrons, and the two across it 1.74 each on average. These counts move charge from anions to cations, so they compare only between sites with like neighbours, and to about 0.03 electron. In our tests such counts followed large changes of a gradient, but not always those of about 10%.", "At Ca and Rh, a coarser mesh of k-points may change the gradient by up to a quarter, or by 0.04 × 10²¹ V/m² where it is small.", "Where the asymmetry is near 1, Vzz's sign and axis say little.", "The remaining notes are on the crystal's structure and ground state.", "The magnetic order is undecided, since the lowest states are too close to rank with confidence.", "The ground state leaves out spin–orbit coupling, which is strong on Rh, and can change or remove the moments, and with them the order and any gap."]}, "run_times": {"this_property": ["r²SCAN single point with electric field gradients, 2 runs (14 atoms, spin-polarised): 36 s (432 k-points) and 80 s (968 k-points) on 16 vCPUs (AMD EPYC).", "r²SCAN single point (14 atoms, 512 k-points, spin-polarised): 57 s on 16 vCPUs (AMD EPYC).", "Together these used 46 vCPU-minutes."]}}